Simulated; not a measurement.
{"formula": "RuTe2", "space_group": "Pnnm", "property": "point defect", "of": {"defect": "interstitial H"}, "method": {"name": "HSE06 supercell at one k-point, with the atoms held where r²SCAN left them after a search in PBEsol, and corrected for its size", "program": "VASP 6.6.1, with our DFT code for the band gap and the permittivities, our DFT code for the step to the valence-band top, and pydefect 0.10.1 for the correction", "known_error": "Hydrogen's levels were 0.09 eV from measured ones on average in eight semiconductors. Any check of this hybrid's levels against measurement, here or in the notes, used r²SCAN's step from the supercell's highest filled level to the valence-band top. None was repeated with the hybrid's own step, which is used here. That step is calculated in our DFT code, and is taken to be the same in VASP."}, "notes": ["Charges from +1 to −1 were calculated, in a supercell of 48 atoms whose images lie 10.7 Å apart. There, at one mean-value k-point, away from Γ, VASP relaxed twelve defect structures with PBEsol, and then, with r²SCAN, the best at each charge that the defect held. A relaxation stops, often at its first step in the second functional, once it is predicted to gain under 4 meV more in the first or 8 meV in the second, and that gain is counted. One that runs out of steps may have up to 50 meV left. The size correction (after Kumagai and Oba) uses a static permittivity of 19 to 28 by axis.", "Only the nearest neighbours are listed, so longer bonds may be left out."], "caution": "The crystal's structure or ground state is in some doubt; see the notes after the results.", "structure": {"cell": {"a": 5.334, "b": 6.441, "c": 4.039}, "sites": [["Ru", "2a", 0, 0, 0], ["Te", "4g", 0.2196, 0.3671, 0]], "relaxed_in": "r²SCAN", "starting_structure": "a measured one from the Crystallography Open Database"}, "values": {"host_band_gap_eV": 1.08, "stable_charges": [1, -1], "transition_levels": [{"charges": "+1/-1", "above_valence_band_eV": 0.77, "below_conduction_band_eV": 0.31}]}, "ground_state": {"method": "r²SCAN", "program": "our DFT code", "energy_above_hull_meV_per_atom": 0, "magnetic_order": "none"}, "notes_on_the_results": {"notes": ["VASP then ran HSE06 on two of the defect's structures and on the perfect cell, with the atoms held. Those are the states that were stable in r²SCAN or might become so, and the hybrid hasn't tested any other charge. The valence-band top is the perfect cell's highest level, moved by HSE06's own step from its k-point to the true top, and the gap of 1.1 eV is HSE06's by our DFT code. These values leave out spin–orbit coupling, which narrows the ground state's gap by 0.06 eV. The step from the perfect cell's highest filled level to the valence-band top is 0.47 eV, by two HSE06 runs in our DFT code on r²SCAN's structures: the perfect supercell at its one k-point, and the crystal's own cell on a k-mesh. Having only one k-point shifts that level, usually downwards through the exact exchange, and counting the step from it cancels that error.", "As the Fermi level rises through the gap, the defect's charge goes from +1 to −1. (+1/−1) lies 0.77 eV above the valence-band top and 0.31 eV below the conduction-band bottom. It takes more than one electron at once (negative U), and there the charge 0 lies 0.29 eV higher by a hydrogen-like estimate.", "Counting from the valence-band top, the study from r²SCAN's energies, in the same gap, has (+1/−1) at 0.88 eV.", "At a charge of +1, it has 1 Ru at 1.58 Å. At a charge of −1, it has 1 Te at 1.74 Å.", "The remaining notes are on the crystal's structure and ground state.", "Without spin–orbit coupling, a narrow gap in r²SCAN of a compound of Sb, Te, Hg or Tl can be too wide as well as too narrow."]}, "run_times": {"this_property": ["Our DFT code, r²SCAN single point (6 atoms, 72 k-points): 5 s on 4 vCPUs (Intel Xeon 6975P-C).", "Our DFT code, HSE06 single point with band energies (6 atoms, 128 k-points, bands at 5 k-points): 91 s on 16 vCPUs (AMD EPYC).", "Our DFT code, r²SCAN single point with band energies (6 atoms, 180 k-points, bands at 4 k-points): 10 s on 4 vCPUs (Intel Xeon Platinum 8488C).", "Our DFT code, r²SCAN DFPT Γ-point phonons, permittivity and Born charges with their ground state (6 atoms, 160 k-points, further k-points of its own for the field's response): 82 s on 4 vCPUs (AMD EPYC 9R45).", "pydefect, finite-size charge corrections, 14 runs: 2 to 4 s each on 4 vCPUs (AMD EPYC), summing to 43 s.", "Our DFT code, HSE06 single point of the perfect supercell for the step to the valence-band top (48 atoms, 1 k-point): 20 s on 16 vCPUs (Intel Xeon).", "Our DFT code, HSE06 single point with band edges for the step to the valence-band top (6 atoms, 120 k-points): 10 s on 16 vCPUs (Intel Xeon).", "Its runs, timed or not, include those on the perfect crystal, and the semilocal search for the defect's structures."]}}